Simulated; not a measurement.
{"formula": "MgAg5", "space_group": "Cmmm", "property": "plasma frequency and Fermi velocity", "method": {"name": "r²SCAN", "program": "The DFT code and BoltzTraP2 26.3.1", "known_error": "In our tests on 28 metals, its plasma frequencies missed the measured ones by 13% in the median and were mostly too high, most of all in the magnets Fe and FeSn, at 1.7 and 2.6 times the measured."}, "notes": ["BoltzTraP2 interpolated the bands from 840 irreducible k-points. The sums over the Fermi surface are at 300 K, without spin–orbit coupling. The plasma frequency is Drude's, unscreened. All electrons are taken to have one mean free path λ, which isn't calculated. Correlations that make electrons heavier are left out."], "structure": {"cell": {"a": 4.074, "b": 12.388, "c": 4.133}, "sites": [["Mg", "2a", 0, 0, 0], ["Ag", "2c", 0.5, 0, 0.5], ["Ag", "4i", 0, 0.3341, 0], ["Ag", "4j", 0, 0.1668, 0.5]], "relaxed_in": "r²SCAN", "starting_structure": "a calculated one from the Alexandria database"}, "values": {"plasma_frequency_eV": 8.18, "rms_fermi_velocity_1e5_m_per_s": 13.0, "resistivity_times_mean_free_path_1e-16_ohm_m2": 9.81, "lowest_plasma_frequency_eV": 7.99, "highest_plasma_frequency_eV": 8.31, "resistivity_times_mean_free_path_along_best_axis_1e-16_ohm_m2": 9.52, "resistivity_times_mean_free_path_along_worst_axis_1e-16_ohm_m2": 10.0}, "ground_state": {"method": "r²SCAN", "program": "dft", "energy_above_hull_meV_per_atom": 1, "magnetic_order": "none"}, "notes_on_the_results": {"notes": ["The plasma frequency is 8.31 eV along c, 8.22 along b and 7.99 along a, with a root mean square of 8.18. On their own k-mesh, these sums have 0.26 states per eV and atom at the Fermi level.", "The resistivity times λ is 9.52 × 10⁻¹⁶ Ω m² along c, 9.89 along b and 10.0 along a, with a harmonic mean of 9.81."]}, "run_times": {"this_property": ["r²SCAN single point with band energies (6 atoms, 400 k-points, bands at 132 k-points): 13 s on 4 vCPUs (AMD EPYC).", "r²SCAN single point with band energies, 4 runs (6 atoms, 400 k-points): from 7 s (bands at 318 k-points) to 10 s (bands at 840 k-points) on 16 vCPUs, summing to 36 s.", "BoltzTraP2, band interpolation and Boltzmann transport, 3 runs (6 atoms, 4 bands): from 8 s (132 irreducible k-points) to 13 s (840 irreducible k-points) on 4 vCPUs (AMD EPYC), summing to 30 s.", "Together these used 12 vCPU-minutes."]}}